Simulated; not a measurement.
{"formula": "SrCaZnN2", "space_group": "I4mm", "property": "relaxed structure and formation energy", "method": {"name": "r²SCAN", "program": "dft", "known_error": "On compounds other than oxides and halides in our tests, it missed measured formation enthalpies by 0.06 eV per atom and volumes by 1.6% on average. Its competing phases and elements may have used any of our builds. Put on one zero, their energies agreed within 0.13 meV per atom in nine of ten, but about one magnetic run in fifty ended in another state."}, "notes": ["A learned potential took the relaxation's first steps, and DFT finished it. No distortion of lower symmetry was looked for, except any that an order of spins or orbitals brings, so the crystal may be unstable against one.", "The hull is built from a list of measured and predicted phases of these elements, in the same method. Most of those were relaxed by a learned potential and then loosely by DFT, which in a few left the potential's cell as it was.", "A label such as N1 counts that element's sites, in the structure's order.", "The formation energy is relative to fcc Sr (ferromagnetic in r²SCAN, unlike the real metal; the moments lower that metal by about 8 meV per Sr atom), fcc Ca, hcp Zn and N₂ molecules.", "Our list of phases has no other structure of this formula, so none was compared.", "The gap in r²SCAN is typically 20 to 30% too narrow, by our tests."], "structure": {"cell": {"a": 3.733, "c": 12.611}, "sites": [["Sr", "2a", 0, 0, 0], ["Ca", "2a", 0, 0, 0.322], ["Zn", "2a", 0, 0, 0.658], ["N", "2a", 0, 0, 0.5134], ["N", "2a", 0, 0, 0.802]], "relaxed_in": "r²SCAN", "before_relaxation": {"source": "a calculated one from the Open Quantum Materials Database", "space_group": "I4mm", "cell": {"a": 3.714, "c": 12.708}, "sites": [["Sr", "2a", 0, 0, 0], ["Ca", "2a", 0, 0, 0.3212], ["Zn", "2a", 0, 0, 0.6583], ["N", "2a", 0, 0, 0.513], ["N", "2a", 0, 0, 0.8031]]}}, "values": {"formation_energy_eV_per_atom": -0.764, "energy_above_hull_meV_per_atom": 33, "cohesive_energy_eV_per_atom": 3.75, "band_gap_eV": 1.16, "gap_is_direct": false, "least_direct_gap_eV": 1.2, "density_g_per_cm3": 4.18, "volume_Å3_per_atom": 17.57, "magnetic_order": "none", "dimensions_of_bonding": 3, "is_polar": true, "nearest_neighbours_Å": {"Zn–N": 1.82, "Ca–N": 2.41, "Sr–N": 2.5}, "neighbours": {"Sr": "5 N (1 at 2.50 and 4 at 2.65 Å) [SrN₅ square pyramid]", "Ca": "5 N (1 at 2.41 and 4 at 2.65 Å) [CaN₅ square pyramid]", "Zn": "2 N at 1.82 Å (180° apart)", "N1": "1 Zn at 1.82 Å, 1 Ca at 2.41 Å and 4 Sr at 2.65 Å", "N2": "1 Zn at 1.82 Å, 1 Sr at 2.50 Å and 4 Ca at 2.65 Å"}, "shortest_distances_of_other_pairs_Å": {"Sr–Zn": 3.31, "Ca–Zn": 3.35, "Sr–Ca": 3.47, "Sr–Sr": 3.73, "Ca–Ca": 3.73, "Zn–Zn": 3.73}, "lowest_mixture_of_other_formulas": [{"formula": "Ca2ZnN2", "space_group": "I4/mmm", "share_of_atoms": 0.5, "formation_energy_eV_per_atom": -0.869, "structure_is_from": "the Materials Project"}, {"formula": "Sr2ZnN2", "space_group": "I4/mmm", "share_of_atoms": 0.5, "formation_energy_eV_per_atom": -0.725, "structure_is_from": "the Materials Project"}], "energy_above_that_mixture_meV_per_atom": 33}, "notes_on_the_results": {"notes": ["Through its 5 N, Sr shares edges with 4 Sr and 4 Ca, and corners with 4 Sr (Sr–N–Sr 173°). Through its 5 N, Ca shares edges with 4 Sr and 4 Ca, and corners with 4 Ca (Ca–N–Ca 169°). That count leaves out Zn.", "No moments survive from a start with parallel spins.", "The band gap is indirect, from the zone-boundary point k = (0, 0, 1) to Γ. The least direct gap lies at Γ. Here k is in the reciprocal axes of the conventional cell."]}, "run_times": {"relaxation_and_ground_state": ["The learned potential PET-MAD, first guess at the structure, which DFT may not use (5 atoms): 10 s on 4 vCPUs (Intel Xeon).", "r²SCAN single point, 2 runs (5 atoms): 7 s (100 k-points, spin-polarised) and 7 s (400 k-points) on 4 vCPUs (AMD EPYC).", "r²SCAN relaxation (5 atoms, 100 k-points, 5 steps): 9 s on 4 vCPUs (AMD EPYC).", "r²SCAN single point with band energies, 2 runs (5 atoms, 100 k-points): 6 s (bands at 6 k-points) and 10 s (bands at 65 k-points) on 4 vCPUs (AMD EPYC).", "Together these used 3.3 vCPU-minutes."]}}